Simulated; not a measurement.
{"formula": "Rb3OCl", "space_group": "Pnma", "property": "electric field gradients and quadrupole couplings", "method": {"name": "r²SCAN+rVV10", "program": "dft", "known_error": "In our tests on 74 crystals, 83 quadrupole couplings of various elements lay typically 10% from the measured ones, and within 25% four times in five, though small ones can be far off."}, "notes": ["The gradients are for atoms at rest. Vzz is the tensor's principal value of largest size. A coupling is the size of eQVzz/h, for the isotope's tabulated quadrupole moment Q (Stone, IAEA, INDC(NDS)-0833, 2021). A site's number counts its element's sites in the structure's order.", "The remaining notes are on the crystal's structure and ground state.", "The gap in r²SCAN+rVV10 is typically 20 to 30% too narrow, by our tests."], "caution": "Some of these results are doubtful; see the notes after them.", "values": {"sites": {"Rb1": {"Vzz_1e21_V_per_m2": 4.14, "asymmetry": 0.42, "isotope": "87Rb", "quadrupole_coupling_size_MHz": 13.4, "highest_NQR_line_MHz": 6.88}, "Rb2": {"Vzz_1e21_V_per_m2": 9.69, "asymmetry": 0.79, "isotope": "87Rb", "quadrupole_coupling_size_MHz": 31.3, "highest_NQR_line_MHz": 17.2}, "Rb3": {"Vzz_1e21_V_per_m2": 3.84, "asymmetry": 0.85, "isotope": "87Rb", "quadrupole_coupling_size_MHz": 12.4, "highest_NQR_line_MHz": 6.92}, "O": {"Vzz_1e21_V_per_m2": 1.61, "asymmetry": 0.15, "isotope": "17O", "quadrupole_coupling_size_MHz": 0.994, "highest_NQR_line_MHz": 0.297}, "Cl": {"Vzz_1e21_V_per_m2": -0.62, "asymmetry": 0.93, "Vzz_axis": "along b", "isotope": "35Cl", "quadrupole_coupling_size_MHz": 1.23, "highest_NQR_line_MHz": 0.7}}}, "structure": {"cell": {"a": 8.578, "b": 4.293, "c": 15.475}, "sites": [["Rb", "4c", 0.0227, 0.25, 0.0972], ["Rb", "4c", 0.1668, 0.25, 0.5031], ["Rb", "4c", 0.3049, 0.25, 0.7887], ["O", "4c", 0.1747, 0.25, 0.9383], ["Cl", "4c", 0.408, 0.25, 0.1741]], "relaxed_in": "r²SCAN+rVV10", "starting_structure": "a calculated one from the Materials Project"}, "ground_state": {"method": "r²SCAN+rVV10", "program": "dft", "energy_above_hull_meV_per_atom": 0, "magnetic_order": "none"}, "notes_on_the_results": {"notes": ["By Löwdin's projections, Cl's p orbital along the axis of Vzz holds 1.94 electrons, and the two across it 1.93 each on average. These counts move charge from anions to cations, so they compare only between sites with like neighbours, and to about 0.03 electron. In our tests an imbalance of under 0.2 electron followed the gradient poorly.", "Where the asymmetry is near 1, Vzz's sign and axis say little.", "The remaining notes are on the crystal's structure and ground state.", "Learned potentials relaxed some other structures of this formula and put them higher, and DFT didn't calculate them, so one may still be lower."]}, "run_times": {"this_property": ["r²SCAN+rVV10 single point with electric field gradients (20 atoms, 72 k-points): 12 s on 16 vCPUs (Intel Xeon).", "r²SCAN+rVV10 single point (20 atoms, 72 k-points): 8 s on 16 vCPUs (AMD EPYC).", "Together these used 5.3 vCPU-minutes."]}}